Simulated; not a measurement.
{"formula": "MgZr3", "space_group": "P4/mmm", "property": "relaxed structure and formation energy", "method": {"name": "r²SCAN", "program": "dft", "known_error": "On alloys and other crystals with few anions or none in our tests, it missed measured formation enthalpies by 0.05 eV per atom and volumes by 1.5% on average. Its competing phases and elements may have used any of our builds. Put on one zero, their energies agreed within 0.13 meV per atom in nine of ten, but about one magnetic run in fifty ended in another state."}, "notes": ["A learned potential took the relaxation's first steps, and DFT finished it. No distortion of lower symmetry was looked for, except any that an order of spins or orbitals brings, so the crystal may be unstable against one.", "The hull is built from a list of measured and predicted phases of these elements, in the same method. Most of those were relaxed by a learned potential and then loosely by DFT, which in a few left the potential's cell as it was.", "In our tests the cohesive energies of 22 transition metals missed by 0.4 eV per atom on average, and a compound carries its elements' errors in proportion.", "The states at the Fermi level are averaged over about 0.1 eV.", "A label such as Zr1 counts that element's sites, in the structure's order.", "The formation energy is relative to hcp Mg and ω-Zr (lower in r²SCAN than its usual form)."], "caution": "Some of these results are doubtful; see the notes after them.", "structure": {"cell": {"a": 3.163, "c": 9.267}, "sites": [["Mg", "1a", 0, 0, 0], ["Zr", "1b", 0, 0, 0.5], ["Zr", "2h", 0.5, 0.5, 0.2573]], "relaxed_in": "r²SCAN", "before_relaxation": {"source": "a calculated one from the Alexandria database", "space_group": "P4/mmm", "cell": {"a": 3.155, "c": 9.298}, "sites": [["Mg", "1a", 0, 0, 0], ["Zr", "1b", 0, 0, 0.5], ["Zr", "2h", 0.5, 0.5, 0.2576]]}}, "values": {"formation_energy_eV_per_atom": 0.023, "energy_above_hull_meV_per_atom": 35, "cohesive_energy_eV_per_atom": 4.67, "band_gap_eV": 0.0, "states_at_fermi_level_per_eV_per_atom": 0.97, "unenhanced_sommerfeld_coefficient_mJ_per_K2_per_mol_of_atoms": 2.3, "density_g_per_cm3": 5.34, "volume_Å3_per_atom": 23.17, "magnetic_order": "none", "dimensions_of_bonding": 3, "is_polar": false, "nearest_neighbours_Å": {"Mg–Mg": 3.16, "Zr–Zr": 3.16}, "neighbours": {"Mg": "4 Mg at 3.16 Å and 8 Zr at 3.27 Å [cuboctahedron]", "Zr1": "12 Zr (4 at 3.16 and 8 at 3.17 Å) [cuboctahedron]", "Zr2": "8 Zr (4 at 3.16 and 4 at 3.17 Å) and 4 Mg at 3.27 Å [cuboctahedron]"}, "lowest_mixture_of_other_formulas": [{"formula": "MgZr", "space_group": "P4/nmm", "share_of_atoms": 0.5, "formation_energy_eV_per_atom": -0.023, "structure_is_from": "OQMD"}, {"formula": "Zr", "share_of_atoms": 0.5}], "energy_above_that_mixture_meV_per_atom": 35}, "notes_on_the_results": {"notes": ["Another structure of this formula, one from the Materials Project in space group I4/mmm, lies 16 meV per atom above the crystal.", "Not all of this formula's structures in our list were calculated, and another may lie nearer to the crystal in energy than the one that is 16 meV per atom higher.", "The relaxed crystal is itself among the listed phases, one from Alexandria.", "No lower state came from starting with parallel or opposed spins."]}, "run_times": {"relaxation_and_ground_state": ["The learned potential PET-MAD, first guess at the structure, which DFT may not use (4 atoms): 9 s on 4 vCPUs (AMD EPYC).", "r²SCAN single point, 18 runs: from 5 s (4 atoms, 100 k-points, spin-polarised) to 17 s (8 atoms, 196 k-points, spin-polarised, light settings) on 4 vCPUs (AMD EPYC), summing to 2.7 min.", "r²SCAN relaxation (4 atoms, 392 k-points, 4 steps): 6 s on 4 vCPUs (AMD EPYC).", "r²SCAN relaxation (4 atoms, 2,250 k-points, 5 steps): 7 s on 16 vCPUs (AMD EPYC).", "r²SCAN single point with band energies (4 atoms, 486 k-points, bands at 234 k-points): 8 s on 4 vCPUs (AMD EPYC).", "Together these used 14 vCPU-minutes."]}}